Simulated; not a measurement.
{"formula": "Rh6IrZn", "space_group": "C2/m", "property": "orbital make-up of the electronic states", "method": {"name": "r²SCAN, with Löwdin's projections of the states", "program": "our DFT code", "known_error": "In our tests on 61 crystals, our DFT code and VASP agreed within 0.05 eV on a centre and 1 point on a share nine times in ten, but another choice of orbitals often changes a share by 10 to 60% of itself, and typically moves a centre by 0.1 eV, or by 0.3 for an early metal's d and 0.7 for a metal's p."}, "notes": ["Our DFT code projects the states on free atoms' orbitals, made orthogonal by Löwdin's method, and our own script averages over energy, so counts and shares are approximate.", "A shell's centre is the mean energy of the middle 80% of its filled states, over all its element's atoms, and its marks are the means around their 10% and 90% points. Its count includes its share of the bonds, so a formally empty shell has one too.", "In our tests against measurement (in arXiv:1505.05245 and arXiv:2007.11150), r²SCAN put the d states of Zn and Cd 1.6 to 3.2 eV too high.", "Energies are from the Fermi level, and states are counted down to −12 eV, or −17 for Zn 3d. A shell may have gaps between its marks, so its centre is a mean and needn't be a level. Weight in a distant band can pull a mark far out, and the centre too.", "Densities of states are of both spins, and are converged to about 5%, except beside narrow peaks and in dips. Those at the Fermi level are averaged over about 0.1 eV, so beside a steep edge they take in its tail.", "The rest of the states lies in shells that aren't named, such as most elements' outer s, or in no orbital, as between the atoms. Most metals' empty p shells aren't projected on, so their neighbours' counts and shares take in part of that weight.", "These states are calculated without spin–orbit coupling, which would split Ir 5d."], "structure": {"cell": {"a": 8.472, "b": 3.808, "c": 7.641, "beta": 116.95}, "sites": [["Rh", "4i", 0.246, 0, 0.8716], ["Rh", "4i", 0.2512, 0, 0.3771], ["Rh", "4i", 0.4983, 0, 0.7545], ["Ir", "2a", 0, 0, 0], ["Zn", "2c", 0, 0, 0.5]], "relaxed_in": "r²SCAN", "starting_structure": "a calculated one from the Alexandria database"}, "values": {"filled_shells": {"Rh 4d": {"electrons_per_atom": 8.2, "centre_eV": -3.04, "lower_mark_eV": -5.6, "upper_mark_eV": -0.8}, "Ir 5d": {"electrons_per_atom": 7.8, "centre_eV": -3.66, "lower_mark_eV": -5.9, "upper_mark_eV": -0.7}, "Zn 3d": {"electrons_per_atom": 10.0, "centre_eV": -7.2, "lower_mark_eV": -7.3, "upper_mark_eV": -6.2}}, "states_at_the_fermi_level_per_eV_per_atom": 0.99, "mean_states_per_eV_per_atom_in_ranges_from_the_fermi_level": {"−1.5 to 0 eV": 1.19, "−0.3 to 0 eV": 0.89, "0 to 0.3 eV": 1.23, "0 to 1.5 eV": 0.89}, "shares_at_the_fermi_level_percent": {"Rh 4d": 81, "Ir 5d": 14, "the rest": 5}, "states_at_the_fermi_level_per_eV_per_atom_of_its_element": {"Rh 4d": 1.07, "Ir 5d": 1.12, "Zn 3d": 0.024}}, "ground_state": {"method": "r²SCAN", "program": "our DFT code", "energy_above_hull_meV_per_atom": 22, "magnetic_order": "none"}, "notes_on_the_results": {"notes": ["Within 1.5 eV of the Fermi level the density of states, per eV and atom and averaged over about 0.1 eV, is highest (1.57) at −1.20 eV. Within 1.5 eV of the Fermi level it is lowest (0.28) at the upper end of that range."]}, "run_times": {"this_property": ["Our DFT code, r²SCAN single point with density of states (8 atoms, 10×10×10 k-mesh, 19×19×19 k-mesh for the density of states): 93 s on 16 vCPUs (Intel Xeon)."]}}